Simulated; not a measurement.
{"formula": "Ba6Ir5O16", "space_group": "Cmce", "property": "Mössbauer parameters", "of": {"nucleus": "193Ir"}, "method": {"name": "r²SCAN", "program": "dft", "known_error": "These runs use the DFT code's usual PAW data, as the ground state did."}, "notes": ["The hyperfine field rests on the calculated magnetic order, leaves out its orbital and dipolar parts, which can be as large, and isn't given as a value. It has hardly been tested at this nucleus, and may be several times off.", "Spin–orbit coupling is left out, which can move the gradients at and beside Ir. In our tests it moved some heavy elements' by next to nothing, and Bi's in Bi₂Se₃ by over half.", "The gradients are those of the magnetic state, whose order, uneven filling of the orbitals or slight distortion can give a site a gradient or an asymmetry that the structure's symmetry forbids.", "The remaining notes are on the crystal's structure and ground state.", "Without a U, r²SCAN can turn an insulating oxide or halide with moments into a metal.", "r²SCAN can give a metal moments that are too large, or that the real one lacks, and can choose the wrong order."], "caution": "The crystal's structure or ground state is in some doubt; see the notes after the results.", "structure": {"cell": {"a": 5.773, "b": 13.265, "c": 21.007}, "sites": [["Ba", "8f", 0, 0.0902, 0.3235], ["Ba", "8f", 0, 0.1139, 0.8319], ["Ba", "8f", 0, 0.1425, 0.5219], ["Ir", "4a", 0, 0, 0], ["Ir", "8f", 0, 0.1265, 0.0946], ["Ir", "8f", 0, 0.2483, 0.1857], ["O", "8e", 0.25, 0.2467, 0.25], ["O", "8f", 0, 0.0894, 0.1897], ["O", "8f", 0, 0.1043, 0.6891], ["O", "8f", 0, 0.1549, 0.0002], ["O", "16g", 0.2297, 0.2393, 0.1142], ["O", "16g", 0.2323, 0.0171, 0.0725]], "relaxed_in": "r²SCAN", "starting_structure": "a guess, made by putting other elements into another crystal's structure, and relaxing or resizing it with learned potentials"}, "values": {"sites": {"Ir1": {"isomer_shift_mm_per_s": -1.22, "quadrupole_splitting_mm_per_s": 3.75, "Vzz_1e21_V_per_m2": 24.1, "asymmetry": 0.22, "Vzz_axis": "at 50° to its shortest bond (to O)", "contact_hyperfine_field_T": null}, "Ir2": {"isomer_shift_mm_per_s": -0.93, "quadrupole_splitting_mm_per_s": 5.15, "Vzz_1e21_V_per_m2": 33.3, "asymmetry": 0.15, "Vzz_axis": "at 54° to its shortest bond (to O)", "contact_hyperfine_field_T": null}, "Ir3": {"isomer_shift_mm_per_s": -0.74, "quadrupole_splitting_mm_per_s": 5.06, "Vzz_1e21_V_per_m2": 32.4, "asymmetry": 0.27, "Vzz_axis": "at 67° to its shortest bond (to O)", "contact_hyperfine_field_T": null}}, "mean_isomer_shift_mm_per_s": -0.91}, "ground_state": {"method": "r²SCAN", "program": "dft", "energy_above_hull_meV_per_atom": 0, "magnetic_order": "ferromagnetic", "kind_of_order_is_decided_in_this_method": false}, "notes_on_the_results": {"notes": ["The parameters are for atoms at rest. Velocities are for the γ ray of 73 keV. The splitting has the sign of eQVzz, for the ground level's tabulated quadrupole moment Q of +751 mb (Stone, IAEA, INDC(NDS)-0833, 2021). A site's number counts its element's sites in the structure's order.", "At Ir1 the calculation gives a contact hyperfine field of −3.2 T, counted as positive along the crystal's net spin moment.", "At Ir2 the calculation gives a contact hyperfine field of −1.7 T, counted as positive along the crystal's net spin moment.", "At Ir3 the calculation gives a contact hyperfine field of −10.0 T, counted as positive along the crystal's net spin moment.", "By Löwdin's projections in the DFT code, Ir1's d orbitals hold 7.19 electrons, and dxy + dx²−y² − (dxz + dyz)/2 − dz² is +0.43, with z along the axis of Vzz; Ir2's d orbitals hold 7.13 electrons, and dxy + dx²−y² − (dxz + dyz)/2 − dz² is +0.52, with z along the axis of Vzz; Ir3's d orbitals hold 6.99 electrons, and dxy + dx²−y² − (dxz + dyz)/2 − dz² is +0.40, with z along the axis of Vzz. These counts move charge from anions to cations, so they compare only between sites with like neighbours, and to about 0.03 electron. A positive imbalance makes Vzz more positive, but uneven p orbitals, which aren't counted, often outweigh it.", "The isomer shift is against Ir metal, from the density at the nucleus by a straight line that is fitted to the measured shifts of 7 sites. So few sites make the known error itself unsure, and five of them are complex ions, which we calculated in salts of our own choice.", "The remaining notes are on the crystal's structure and ground state.", "The crystal's relaxation began in space group Cmc2_1 with 54 atoms in the primitive cell, and ended within 0.03 Å of the higher symmetry of space group Cmce.", "The magnetic order is undecided, since the lowest states are too close to rank with confidence.", "The ground state's Fermi level lies about 0.5 eV below a gap of about 0.3 eV, with 6 holes between them for every 54 atoms.", "Spin–orbit coupling takes the ground state's density of states at the Fermi level from 0.27 to 0.38 per eV per atom."]}, "run_times": {"this_property": ["r²SCAN single point with electric field gradients (54 atoms, 160 k-points, spin-polarised): 10 min on 16 vCPUs (Intel Xeon).", "r²SCAN single point with electric field gradients on a coarser k-mesh as a check (54 atoms, 96 k-points, spin-polarised): 7.3 min on 16 vCPUs (Intel Xeon).", "r²SCAN single point (54 atoms, 120 k-points, spin-polarised): 11 min on 16 vCPUs (AMD EPYC).", "Together these used 7.7 vCPU-hours."]}}